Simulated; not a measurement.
{"property": "core-level binding energies and their shifts (XPS)", "surface": "bare monoclinic HfO₂(-111)", "species": "What this step leaves on the surface.", "step": "Dissociative adsorption, on bare monoclinic HfO₂(-111): WF₆ dissociates at its bond to F", "equation": "WF₆ → WF₅* + F*", "notation": "A star marks what is bound to the surface.", "molecules": ["WF₆, tungsten hexafluoride"], "structure_from": "r²SCAN+rVV10 in our DFT code relaxed it, after a search with a learned potential. In that functional the step's energy is -2.96 eV, where a negative one is downhill. That doesn't show that the step occurs, and the product may have lower forms.", "series": ["Core levels after a step on several surfaces: WF₆ dissociates at its bond to F, changing the surface", "Core levels after a step on bare monoclinic HfO₂(-111): MF₆ dissociates at its bond to F, changing the central atom M", "Core levels after a step on bare monoclinic HfO₂(-111): WF₆ loses one F after another, the first as it arrives from the gas, changing the number of ligands already lost"], "slab": "The slab was cut from the bulk crystal, with 3 trilayers, of which the lowest is held. Its back is bare and relaxed. Here its cell has 72 O, 36 Hf, W and 6 F in all, on 1.31 nm², which makes 0.76 of the added species per nm².", "definition": "A binding energy is the energy that takes one electron out of that atom's core shell, with the other electrons relaxed and the nuclei held, as in the main line of an X-ray photoelectron spectrum (XPS). It counts from the clean face's vacuum level, with the substrate's own lines held where they are on the clean face, as spectra are aligned in practice. A measured spectrum counts from the sample's Fermi level, and so lies several eV lower, so it's the distances between the lines here, the substrate's included, that compare with one. A shift is this line less the other, so that a positive one is a higher binding energy. Its initial-state part is the change in the depth of the shell's Kohn–Sham level without a hole, and its final-state part is the rest, which is negative where the hole is better screened. Satellites, multiplets and vibrations are left out.", "method": "Plane-wave PAW DFT in VASP 6.6.1, in r²SCAN, HSE06 and PBEsol, all on that one structure, with a cutoff of 450 eV, real-space projectors, Gaussian smearing of 0.05 eV, the Γ point, and the Coulomb kernel cut off across the vacuum. The PAW files are O, Hf_sv_GW, W_sv_GW and F. Each energy is the difference of two self-consistent total energies, with and without the hole (ΔSCF). The hole is spherical and has no spin, and the rest of the core is frozen. The runs have no spin. The electron leaves the slab. Our own classical correction turns the thin slab, with a hole in every cell, into a thick solid with one hole. It treats the hole as a charge in a layered dielectric (after Komsa and Pasquarello, Phys. Rev. Lett. 110, 095505, 2013), whose permittivity is the slab's own answer to a field in r²SCAN. With a hole the bands' fillings are held, with few or no empty bands, so VASP's warnings of too few bands and of their order are expected. The energy is minimised until a step gains under 3 meV, or for at most 16 steps (twice, if those still gain over 30), in PBEsol from the ground state's orbitals, and then in each other functional from the last one's. That aims at the state which grows out of the ground state, though where the hole pulls an empty level down, electrons can drift into it. Charges are Bader's, from critic2, and count the hole's own. They're only a rough guide to a shift, since a hole makes its atom's basin swell, and the border between two atoms of one element moves easily. So a species' gain of Bader electrons overstates what the hole draws from the slab, most of all where its atom is bonded to the surface. A bond here is a distance within about 0.4 Å of the sum of two covalent radii.", "scale": "The calculation gives only differences, so each functional is made to match one measured line of each element, which no shift depends on: W 4f7/2 at 31.4 eV from the Fermi level in tungsten (as given by the X-Ray Data Booklet), with HSE06 made to match r²SCAN on a smaller cell of it; F 1s at 694.31 eV in HF gas (as given by Beach, 1985); O 1s at 539.9 eV in H2O gas (as given by Ozaki et al., 2016); Hf 4f7/2 at 14.2 eV from the Fermi level in hafnium (as given by the X-Ray Data Booklet), with HSE06 made to match r²SCAN on HfCl4 gas instead. ", "known_errors": "Our lab check was on OH, water and small molecules on oxides, half of them on TiO₂. r²SCAN missed 14 measured shifts between two lines of one element in one sample by 0.30 eV on average, or 11% of their mean size (HSE06 by 0.31 eV and PBEsol by 0.29 eV), and by 1.1 at most, and had the right sign in 14 of the 14 of 0.2 eV or more. It missed 4 distances between lines of unlike elements by 0.34 eV on average, or 0.16% (HSE06 by 0.26 eV and PBEsol by 0.53 eV), and by 0.5 at most. That met our own marks. It had no case like this one, with such a species on this sort of substrate, so these values' errors may be larger. A transition metal's own line in a compound is less sure: r²SCAN missed 6 measured shifts of Ti, Cr, Fe and Co between gases by 0.45 eV on average, or 18% (HSE06 by 0.30 eV). The scale of W and Hf is set in a metallic crystal, and carries over to other materials less well. On such scales r²SCAN's binding energies of gases were off from measurements by -0.1 to +0.1 eV for Sn, -1.2 to -0.3 eV for Ti, -1.1 to -0.3 eV for Cr, +0.3 to +0.4 eV for Fe and +0.2 to +0.9 eV for Co (at most 0.3%), and no other element was tested. A distance between such a line and another element's has that error too, and shifts between like compounds should be surer. On the molecules by which we chose the PAW files, r²SCAN's shifts differed on average from those of all-electron PySCF, whose whole core relaxes, by 0.07 eV for W (1%; 4 molecules; 0.03 eV in the final-state part alone), 0.03 eV for F (3%; 8 molecules; 0.01 eV in the final-state part alone), 0.03 eV for O (2%; 8 molecules; 0.05 eV in the final-state part alone) and 0.04 eV for Hf (2%; 3 molecules; 0.25 eV in the final-state part alone). In tests on a few insulators and semiconductors, a line moved by 0.03 eV on average and 0.16 at most with the holes twice as far apart, at the same coverage (21 holes, in PBEsol); by 0.03 eV on average and 0.10 at most with a thicker slab (9 holes, in PBEsol); by 0.01 eV on average and 0.08 at most with a finer k-mesh (15 holes, in PBEsol); by 0.03 eV on average and 0.13 at most with a cutoff of 600 eV and exact projectors (9 holes, in r²SCAN). Between our thin slabs of one compound, the distance of the substrate's own lines from each other varies by up to about 0.4 eV (0.7 in SrTiO₃). No shift of a surface species from a free molecule was checked against measurements, and such a one also has the error of the face's vacuum level. The lines are for this coverage, and include the field of the species in the other cells. In three PBEsol tests outside metals, a quarter of the coverage moved a line by 0.14 to 0.37 eV, or 14 to 27% of the species' change to the vacuum level. A line also depends on its structure: bonds 0.02 Å shorter moved one molecule's Hf 4f by 0.22 eV.", "substrate": {"about": "Its own lines are of a hole on one atom near the clean slab's middle, which is only 4 Å under its outermost atoms, moved by their initial-state shifts to the mean of that element's atoms there.", "binding_energy_eV": {"Hf 4f7/2": {"r²SCAN": 21.57, "HSE06": 21.54, "PBEsol": 21.24}, "O 1s": {"r²SCAN": 535.48, "HSE06": 535.48, "PBEsol": 535.65}}, "standard_deviation_of_those_atoms'_levels_in_r²SCAN_eV": {"Hf": 0.1, "O": 0.33}, "electronic_permittivity_in_the_slab's_middle_in_r²SCAN": 4.5, "change_of_the_vacuum_level_from_the_clean_face's_in_r²SCAN_eV": 0.75}, "lines": [{"line": "W 4f7/2", "atom": "W1", "which_is": "W in F5W, bonded to 5 F, and to 2 O of the surface", "atoms_like_it_with_itself": 1, "bond_lengths_ang": {"F": [1.84, 1.86, 1.86, 1.98, 2.13], "surface O": [1.88, 2.0]}, "height_over_the_clean_face's_outermost_heavy_atom_ang": 1.1, "doubt": "Its energy was slow to settle, probably as electrons drifted into a level that the hole pulls down. So every functional's value may include some or all of that transfer, and a measured line may be split, or lie higher. The functionals differ by over 1 eV, which is far more than usual.", "binding_energy_eV": {"r²SCAN": 42.44, "HSE06": 43.01, "PBEsol": 41.89}, "shifts": [{"from": "free WF6's W bonded to 6 F", "eV": {"r²SCAN": -3.43, "HSE06": -3.43, "PBEsol": -3.29}, "initial-state_part_in_r²SCAN_eV": -1.19, "final-state_part_in_r²SCAN_eV": -2.24}], "in_r²SCAN": {"bader_charge_without_and_with_the_hole_e": [3.26, 3.06], "species'_gain_of_bader_electrons_with_the_hole": 0.69, "correction_for_the_hole's_images_already_included_eV": 2.38}}, {"line": "F 1s", "atom": "F2", "which_is": "F, bonded to 2 Hf of the surface", "atoms_like_it_with_itself": 1, "bond_lengths_ang": {"surface Hf": [2.07, 2.5]}, "height_over_the_clean_face's_outermost_heavy_atom_ang": 0.2, "binding_energy_eV": {"r²SCAN": 689.39, "HSE06": 689.29, "PBEsol": 689.42}, "shifts": [{"from": "free WF6's F bonded to W", "eV": {"r²SCAN": -4.0, "HSE06": -4.16, "PBEsol": -3.92}, "initial-state_part_in_r²SCAN_eV": -2.65, "final-state_part_in_r²SCAN_eV": -1.35}], "in_r²SCAN": {"bader_charge_without_and_with_the_hole_e": [-0.77, -0.02], "species'_gain_of_bader_electrons_with_the_hole": 0.2, "correction_for_the_hole's_images_already_included_eV": 2.31}}, {"line": "F 1s", "atom": "F3", "which_is": "F in F5W, bonded to W, and to Hf of the surface", "atoms_like_it_with_itself": 1, "bond_lengths_ang": {"W": [2.13], "surface Hf": [2.17]}, "height_over_the_clean_face's_outermost_heavy_atom_ang": 0.8, "binding_energy_eV": {"r²SCAN": 690.38, "HSE06": 690.36, "PBEsol": 690.35}, "shifts": [{"from": "free WF6's F bonded to W", "eV": {"r²SCAN": -3.01, "HSE06": -3.09, "PBEsol": -2.99}, "initial-state_part_in_r²SCAN_eV": -1.66, "final-state_part_in_r²SCAN_eV": -1.35}], "in_r²SCAN": {"bader_charge_without_and_with_the_hole_e": [-0.72, -0.01], "species'_gain_of_bader_electrons_with_the_hole": 0.26, "correction_for_the_hole's_images_already_included_eV": 2.42}}, {"line": "F 1s", "atom": "F4", "which_is": "F in F5W, bonded to W, and to Hf of the surface", "atoms_like_it_with_itself": 1, "bond_lengths_ang": {"W": [1.98], "surface Hf": [2.17]}, "height_over_the_clean_face's_outermost_heavy_atom_ang": 1.0, "binding_energy_eV": {"r²SCAN": 691.08, "HSE06": 691.09, "PBEsol": 691.03}, "shifts": [{"from": "free WF6's F bonded to W", "eV": {"r²SCAN": -2.31, "HSE06": -2.37, "PBEsol": -2.31}, "initial-state_part_in_r²SCAN_eV": -1.0, "final-state_part_in_r²SCAN_eV": -1.31}], "in_r²SCAN": {"bader_charge_without_and_with_the_hole_e": [-0.68, 0.0], "species'_gain_of_bader_electrons_with_the_hole": 0.28, "correction_for_the_hole's_images_already_included_eV": 2.44}}, {"line": "F 1s", "atom": "F5", "which_is": "F in F5W, bonded to W", "atoms_like_it_with_itself": 1, "bond_lengths_ang": {"W": [1.86]}, "height_over_the_clean_face's_outermost_heavy_atom_ang": 2.8, "binding_energy_eV": {"r²SCAN": 690.08, "HSE06": 690.1, "PBEsol": 690.09}, "shifts": [{"from": "free WF6's F bonded to W", "eV": {"r²SCAN": -3.32, "HSE06": -3.35, "PBEsol": -3.25}, "initial-state_part_in_r²SCAN_eV": -1.91, "final-state_part_in_r²SCAN_eV": -1.41}], "in_r²SCAN": {"bader_charge_without_and_with_the_hole_e": [-0.58, 0.06], "species'_gain_of_bader_electrons_with_the_hole": 0.39, "correction_for_the_hole's_images_already_included_eV": 2.68}}, {"line": "F 1s", "atom": "F6", "which_is": "F in F5W, bonded to W", "atoms_like_it_with_itself": 2, "bond_lengths_ang": {"W": [1.86]}, "height_over_the_clean_face's_outermost_heavy_atom_ang": 1.9, "doubt": "Its energy was slow to settle, probably as electrons drifted into a level that the hole pulls down. So every functional's value may include some or all of that transfer, and a measured line may be split, or lie higher. ", "binding_energy_eV": {"r²SCAN": 690.57, "HSE06": 690.61, "PBEsol": 690.54}, "shifts": [{"from": "free WF6's F bonded to W", "eV": {"r²SCAN": -2.82, "HSE06": -2.85, "PBEsol": -2.8}, "initial-state_part_in_r²SCAN_eV": -1.3, "final-state_part_in_r²SCAN_eV": -1.52}], "in_r²SCAN": {"bader_charge_without_and_with_the_hole_e": [-0.59, 0.04], "species'_gain_of_bader_electrons_with_the_hole": 0.32, "range_of_the_like_atoms'_initial-state_shifts_from_this_one_eV": [0.0, 0.31], "correction_for_the_hole's_images_already_included_eV": 2.56}}, {"line": "O 1s", "atom": "O7", "which_is": "surface O bonded to 3 Hf, and to W of the species", "atoms_like_it_with_itself": 1, "bond_lengths_ang": {"Hf": [2.17, 2.31, 2.31], "species W": [2.0]}, "height_over_the_clean_face's_outermost_heavy_atom_ang": -0.8, "binding_energy_eV": {"r²SCAN": 536.58, "HSE06": 536.66, "PBEsol": 536.66}, "shifts": [{"from": "the substrate's own line", "eV": {"r²SCAN": 1.09, "HSE06": 1.18, "PBEsol": 1.01}, "initial-state_part_in_r²SCAN_eV": 0.97, "final-state_part_in_r²SCAN_eV": 0.12}], "in_r²SCAN": {"bader_charge_without_and_with_the_hole_e": [-1.25, -0.79], "correction_for_the_hole's_images_already_included_eV": 2.31}}, {"line": "Hf 4f7/2", "atom": "Hf8", "which_is": "surface Hf bonded to 6 O, and to F of the species", "atoms_like_it_with_itself": 4, "bond_lengths_ang": {"O": [2.04, 2.16, 2.17, 2.18, 2.18, 2.19], "species F": [2.07]}, "height_over_the_clean_face's_outermost_heavy_atom_ang": -1.3, "binding_energy_eV": {"r²SCAN": 21.75, "HSE06": 21.73, "PBEsol": 21.41}, "shifts": [{"from": "the substrate's own line", "eV": {"r²SCAN": 0.18, "HSE06": 0.19, "PBEsol": 0.17}, "initial-state_part_in_r²SCAN_eV": 0.02, "final-state_part_in_r²SCAN_eV": 0.16}], "in_r²SCAN": {"bader_charge_without_and_with_the_hole_e": [2.67, 2.82], "range_of_the_like_atoms'_initial-state_shifts_from_this_one_eV": [-0.15, 0.51], "correction_for_the_hole's_images_already_included_eV": 2.19}}, {"line": "O 1s", "atom": "O9", "which_is": "surface O bonded to 2 Hf, and to W of the species", "atoms_like_it_with_itself": 1, "bond_lengths_ang": {"Hf": [2.23, 2.33], "species W": [1.88]}, "height_over_the_clean_face's_outermost_heavy_atom_ang": 0.2, "binding_energy_eV": {"r²SCAN": 536.3, "HSE06": 536.38, "PBEsol": 536.37}, "shifts": [{"from": "the substrate's own line", "eV": {"r²SCAN": 0.82, "HSE06": 0.9, "PBEsol": 0.72}, "initial-state_part_in_r²SCAN_eV": 0.78, "final-state_part_in_r²SCAN_eV": 0.04}], "in_r²SCAN": {"bader_charge_without_and_with_the_hole_e": [-1.14, -0.73], "correction_for_the_hole's_images_already_included_eV": 2.39}}], "agreement_of_the_functionals": {"shifts_whose_sign_they_agree_on": 9, "shifts_whose_sign_they_disagree_on": 0, "their_mean_span": "0.12 eV, or 5% of the shifts' mean size"}, "clean_face's_top_atoms'_binding_energies_in_r²SCAN_eV": ["O bonded to 2 Hf, 0.0 Å deep: 534.35", "Hf bonded to 6 O, 1.4 Å deep: 21.67", "O bonded to 3 Hf, 0.5 Å deep: 535.17", "Hf bonded to 7 O, 1.4 Å deep: 21.33", "O bonded to 4 Hf, 2.2 Å deep: 535.37", "O bonded to 3 Hf, 1.0 Å deep: 535.04", "O bonded to 3 Hf, 2.5 Å deep: 535.28"], "structure": {"about": "In Å, with z along the outward normal. The atoms with lines are numbered, and the rest of the species and the slab's nearest atoms follow.", "cell_ang": [[11.87, 0.0, 0.0], [-4.945, 11.033, 0.0], [0.0, 0.0, 22.0]], "atoms": ["W1 0.00 0.00 0.00", "F2 -3.82 2.48 -0.85", "F3 0.99 -1.87 -0.29", "F4 -1.53 -1.24 -0.13", "F5 0.00 -0.69 1.73", "F6 -1.34 1.03 0.78", "O7 0.01 -0.53 -1.93", "Hf8 -4.45 1.28 -2.41", "O9 0.20 1.63 -0.92", "F 1.75 0.34 0.48", "O -6.36 0.76 -1.92", "O -5.67 3.06 -2.62", "O -3.17 2.80 -3.29", "O -4.11 -0.79 -2.97", "Hf 1.32 1.00 -2.74", "Hf 1.14 -2.50 -2.35", "Hf -2.14 -1.31 -2.21", "O -2.42 0.72 -1.85", "O -4.87 1.14 -4.56", "Hf -1.60 2.69 -1.97", "O 2.20 -0.90 -3.21", "O -2.53 4.61 -1.58", "O 3.07 0.91 -1.67", "O -0.83 -2.99 -2.18", "O -0.47 1.90 -3.50", "O 3.11 -2.90 -1.72", "O -3.29 -2.87 -1.55", "Hf -4.43 4.67 -2.49", "O -0.12 4.25 -1.99", "O 2.19 2.89 -3.07", "O -1.98 -1.54 -4.22", "Hf -7.59 2.48 -2.31", "O 0.72 -2.55 -4.55", "Hf -3.73 -0.69 -5.08"]}, "run_times": ["the ground state of a slab in VASP, in PBEsol and then r²SCAN and then HSE06, with its answer to a field (115 atoms): 2,461 s on 16 vCPUs (AMD EPYC).", "a core hole of a slab in VASP, in PBEsol and then r²SCAN and then HSE06, 9 runs (115 atoms): 1,505 to 3,110 s each on 16 vCPUs (AMD EPYC, Intel Xeon)."]}